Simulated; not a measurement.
{"formula": "Li7TaO6", "space_group": "R3", "property": "point defect", "of": {"defect": "interstitial H"}, "method": {"name": "r²SCAN supercell at one k-point, searched from several starting structures in PBEsol, corrected for its size, and set against HSE06's band edges", "program": "VASP 6.6.1, with our DFT code for the band edges and the permittivity, and pydefect 0.10.1 for the correction", "known_error": "Hydrogen's levels were 0.07 eV from measured ones on average in eight semiconductors, though in wide gaps it came out deep where a shallow state is also seen; formation energies were 0.5 eV off for Schottky and Frenkel pairs, nearly all in halides, and a like calculation of neutral oxygen vacancies was 0.8 eV off."}, "notes": ["Charges from +1 to −1 were calculated, in a supercell of 84 atoms whose images lie 9.7 Å apart. There, at one mean-value k-point, away from Γ, VASP relaxed twelve defect structures with PBEsol, and then, with r²SCAN, the best at each charge that the defect held. A relaxation stops, often at its first step in the second functional, once it is predicted to gain under 4 meV more in the first or 8 meV in the second, and that gain is counted. One that runs out of steps may have up to 50 meV left. The size correction (after Kumagai and Oba) uses a static permittivity of 11.4 to 14.2 by axis.", "Only its likeliest places were calculated, so a lower one may have been missed. Only the nearest neighbours are listed, so longer bonds may be left out. In such a compound of Ta, HSE06's gap may be too wide as well as too narrow, and the levels' depths err with it. The edges' error also passes into the formation energies of charged states, and of those with a shallow or localised carrier.", "The remaining notes are on the crystal's structure and ground state.", "In a wide-gap oxide of Ti, V, Nb, Ta, Mo or W, the gap in r²SCAN is typically 0 to 15% below the measured edge of absorption, by our tests."], "values": {"host_band_gap_eV": 6.1, "stable_charges": [1, -1], "transition_levels": [{"charges": "+1/-1", "above_valence_band_eV": 4.31, "below_conduction_band_eV": 1.78}], "formation_energy_with_fermi_level_at_valence_band_top_eV": {"+1": -2.59, "0": 2.63, "-1": 6.03}, "formation_energy_with_fermi_level_in_mid_gap_eV": 0.45, "growth_for_these_energies": {"favours_the_defect": "most", "chemical_potentials_from_elements_at_0_K_eV": {"H": -0.71}, "in_equilibrium_with": ["H₂ gas at 1000 K and 1 bar"]}}, "structure": {"cell": {"a": 5.516, "c": 14.574}, "sites": [["Li", "3a", 0, 0, 0], ["Li", "9b", 0.0059, 0.3893, 0.4619], ["Li", "9b", 0.0163, 0.7291, 0.564], ["Ta", "3a", 0, 0, 0.3475], ["O", "9b", 0.0487, 0.6766, 0.0949], ["O", "9b", 0.0555, 0.3539, 0.932]], "relaxed_in": "r²SCAN", "starting_structure": "a calculated one from the Materials Project"}, "ground_state": {"method": "r²SCAN", "program": "our DFT code", "energy_above_hull_meV_per_atom": 35, "magnetic_order": "none"}, "notes_on_the_results": {"notes": ["Aligned by the mean electrostatic potential, HSE06's valence-band top lies 0.77 eV below r²SCAN's, and its conduction-band bottom 0.32 eV above r²SCAN's, whose gap is 5.01 eV with the supercell's settings. These values leave out spin–orbit coupling, which narrows the ground state's gap by 0.05 eV. Unless it is said below, a deep level stays put while those edges move, so its depth changes by that edge's shift.", "The level (+1/−1) takes more than one electron at once (negative U), and there the charge 0 lies 0.91 eV higher.", "At a charge of +1, it has 1 O at 0.98 Å, and 2 Li atoms have moved 1.9 Å away from it. At a charge of −1, it has 6 Li at 1.72 to 1.96 Å.", "H₂ is taken as no richer than at 1000 K and 1 bar, and all else is at 0 K. Steam and hydrogen's other gaseous compounds are counted only as solids at 0 K, so in a crystal that hydrogen reduces easily the true formation energy is higher. With the Fermi level less than 2.59 eV above the valence-band top, or less than 0.07 eV below the conduction-band bottom, its energy is below zero, so it would form until it had pushed the Fermi level back."]}, "run_times": {"this_property": ["Our DFT code, HSE06 single point with band energies (14 atoms, 50 k-points, bands at 4 k-points): 29 s on 16 vCPUs (AMD EPYC).", "Our DFT code, r²SCAN single point with band energies (14 atoms, 196 k-points, bands at 4 k-points): 10 s on 4 vCPUs (AMD EPYC).", "Our DFT code, r²SCAN DFPT Γ-point phonons, permittivity and Born charges with their ground state (14 atoms, 4×4×4 k-mesh, further k-points of its own for the field's response): 13 s on 16 vCPUs (AMD EPYC).", "pydefect, finite-size charge corrections, 12 runs: 2 s each on 4 vCPUs (Intel Xeon), summing to 24 s.", "Its runs, timed or not, include those on the perfect crystal, and any on an element, but not those behind its hull of competing phases."]}}